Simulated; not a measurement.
{"formula": "HfRh4Zn3", "space_group": "P4/mmm", "property": "orbital make-up of the electronic states", "method": {"name": "r²SCAN, with Löwdin's projections of the states", "program": "our DFT code", "known_error": "In our tests on 61 crystals, our DFT code and VASP agreed within 0.05 eV on a centre and 1 point on a share nine times in ten, but another choice of orbitals often changes a share by 10 to 60% of itself, and typically moves a centre by 0.1 eV, or by 0.3 for an early metal's d and 0.7 for a metal's p."}, "notes": ["Our DFT code projects the states on free atoms' orbitals, made orthogonal by Löwdin's method, and our own script averages over energy, so counts and shares are approximate.", "A shell's centre is the mean energy of the middle 80% of its filled states, over all its element's atoms, and its marks are the means around their 10% and 90% points. Its count includes its share of the bonds, so a formally empty shell has one too.", "In our tests against measurement (in arXiv:1505.05245 and arXiv:2007.11150), r²SCAN put the d states of Zn and Cd 1.6 to 3.2 eV too high.", "Energies are from the Fermi level, and states are counted down to −12 eV, or −17 for Hf 5d and Zn 3d. A shell may have gaps between its marks, so its centre is a mean and needn't be a level. Weight in a distant band can pull a mark far out, and the centre too.", "Densities of states are of both spins, and are converged to about 5%, except beside narrow peaks and in dips. Those at the Fermi level are averaged over about 0.1 eV, so beside a steep edge they take in its tail.", "The rest of the states lies in shells that aren't named, such as most elements' outer s, or in no orbital, as between the atoms. Most metals' empty p shells aren't projected on, so their neighbours' counts and shares take in part of that weight.", "These states are calculated without spin–orbit coupling, which would split Hf 5d."], "values": {"filled_shells": {"Hf 5d": {"electrons_per_atom": 3.0, "centre_eV": -3.05, "lower_mark_eV": -5.8, "upper_mark_eV": -0.9}, "Rh 4d": {"electrons_per_atom": 8.6, "centre_eV": -2.28, "lower_mark_eV": -4.6, "upper_mark_eV": -0.8}, "Zn 3d": {"electrons_per_atom": 10.0, "centre_eV": -6.84, "lower_mark_eV": -7.1, "upper_mark_eV": -6.0}}, "states_at_the_fermi_level_per_eV_per_atom": 0.33, "mean_states_per_eV_per_atom_in_ranges_from_the_fermi_level": {"−1.5 to 0 eV": 1.04, "−0.3 to 0 eV": 0.39, "0 to 0.3 eV": 0.3, "0 to 1.5 eV": 0.23}, "shares_at_the_fermi_level_percent": {"Rh 4d": 64, "Hf 5d": 10, "Zn 3d": 1, "the rest": 25}, "states_at_the_fermi_level_per_eV_per_atom_of_its_element": {"Hf 5d": 0.25, "Rh 4d": 0.42, "Zn 3d": 0.011}}, "structure": {"cell": {"a": 4.305, "c": 6.113}, "sites": [["Hf", "1a", 0, 0, 0], ["Rh", "4i", 0, 0.5, 0.2602], ["Zn", "1b", 0, 0, 0.5], ["Zn", "1c", 0.5, 0.5, 0], ["Zn", "1d", 0.5, 0.5, 0.5]], "relaxed_in": "r²SCAN", "starting_structure": "a calculated one from the Open Quantum Materials Database"}, "ground_state": {"method": "r²SCAN", "program": "our DFT code", "energy_above_hull_meV_per_atom": 0, "magnetic_order": "none"}, "notes_on_the_results": {"notes": ["Within 1.5 eV of the Fermi level the density of states, per eV and atom and averaged over about 0.1 eV, is highest (1.56) at −1.20 eV. Within 1.5 eV of the Fermi level it is lowest (0.14) at +0.50 eV."]}, "run_times": {"this_property": ["Our DFT code, r²SCAN single point with density of states (8 atoms, 384 k-points, 2,475-point k-mesh for the density of states): 45 s on 4 vCPUs (AMD EPYC)."]}}